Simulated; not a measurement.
{"formula": "Sr2Pt3AuSi4", "space_group": "P-4m2", "property": "relaxed structure and formation energy", "method": {"name": "r²SCAN", "program": "dft", "known_error": "On alloys and other crystals with few anions or none in our tests, it missed measured formation enthalpies by 0.05 eV per atom and volumes by 1.5% on average. Its competing phases and elements may have used any of our builds. Put on one zero, their energies agreed within 0.13 meV per atom in nine of ten, but about one magnetic run in fifty ended in another state."}, "notes": ["A learned potential took the relaxation's first steps, and DFT finished it. No distortion of lower symmetry was looked for, except any that an order of spins or orbitals brings, so the crystal may be unstable against one.", "The values with spin–orbit coupling rest on a further run, with no atom moved. All the others leave it out.", "The hull is built from a list of measured and predicted phases of these elements, in the same method. Most of those were relaxed by a learned potential and then loosely by DFT, which in a few left the potential's cell as it was.", "In our tests the cohesive energies of 22 transition metals missed by 0.4 eV per atom on average, and a compound carries its elements' errors in proportion.", "The states at the Fermi level are averaged over about 0.1 eV.", "A label such as Pt1 counts that element's sites, in the structure's order.", "The formation energy is relative to fcc Sr (ferromagnetic in r²SCAN, unlike the real metal; the moments lower that metal by about 8 meV per Sr atom), fcc Pt, fcc Au and diamond Si.", "Our list of phases has no other structure of this formula, so none was compared."], "structure": {"cell": {"a": 4.336, "c": 9.931}, "sites": [["Sr", "2g", 0, 0.5, 0.2552], ["Pt", "1a", 0, 0, 0], ["Pt", "2g", 0, 0.5, 0.619], ["Au", "1b", 0.5, 0.5, 0], ["Si", "1c", 0.5, 0.5, 0.5], ["Si", "1d", 0, 0, 0.5], ["Si", "2g", 0, 0.5, 0.8671]], "relaxed_in": "r²SCAN", "before_relaxation": {"source": "a calculated one from the Alexandria database", "space_group": "P-4m2", "cell": {"a": 4.354, "c": 10.016}, "sites": [["Sr", "2g", 0, 0.5, 0.2556], ["Pt", "1a", 0, 0, 0], ["Pt", "2g", 0, 0.5, 0.6192], ["Au", "1b", 0.5, 0.5, 0], ["Si", "1c", 0.5, 0.5, 0.5], ["Si", "1d", 0, 0, 0.5], ["Si", "2g", 0, 0.5, 0.8669]]}}, "values": {"formation_energy_eV_per_atom": -0.864, "energy_above_hull_meV_per_atom": 21, "cohesive_energy_eV_per_atom": 5.14, "band_gap_eV": 0.0, "states_at_fermi_level_per_eV_per_atom": 0.38, "unenhanced_sommerfeld_coefficient_mJ_per_K2_per_mol_of_atoms": 0.9, "density_g_per_cm3": 9.51, "volume_Å3_per_atom": 18.67, "magnetic_order": "none", "formation_energy_with_spin_orbit_eV_per_atom": -0.861, "band_gap_with_spin_orbit_eV": 0.0, "states_at_fermi_level_with_spin_orbit_per_eV_per_atom": 0.38, "dimensions_of_bonding": 3, "is_polar": false, "nearest_neighbours_Å": {"Pt–Si": 2.46, "Au–Si": 2.54, "Sr–Si": 3.26}, "neighbours": {"Sr": "8 Si (4 at 3.26 and 4 at 3.30 Å), 6 Pt (4 at 3.31 and 2 at 3.34 Å) and 2 Au at 3.34 Å [1 more Si at 3.85 Å]", "Pt1": "4 Si at 2.54 Å, 4 Au at 3.07 Å and 4 Sr at 3.34 Å", "Pt2": "5 Si (1 at 2.46 and 4 at 2.47 Å) and 4 Sr at 3.31 Å", "Au": "4 Si at 2.54 Å, 4 Pt at 3.07 Å and 4 Sr at 3.34 Å", "Si1 and Si2": "4 Pt at 2.47 Å, 4 Si at 3.07 Å and 4 Sr at 3.26 Å", "Si3": "3 Pt (1 at 2.46 and 2 at 2.54 Å), 2 Au at 2.54 Å and 4 Sr at 3.30 Å [1 more Sr at 3.85 Å]"}, "shortest_distances_of_other_pairs_Å": {"Pt–Pt": 3.87}, "lowest_mixture_of_other_formulas": [{"formula": "SrPt2Si2", "space_group": "C2/c", "share_of_atoms": 0.5, "formation_energy_eV_per_atom": -1.004, "structure_is_from": "our own calculations"}, {"formula": "Sr2Pt3Si5", "space_group": "Ibam", "share_of_atoms": 0.333, "formation_energy_eV_per_atom": -0.847, "structure_is_from": "Alexandria"}, {"formula": "SrAu3Si", "space_group": "P4/nmm", "share_of_atoms": 0.167, "formation_energy_eV_per_atom": -0.606, "structure_is_by_analogy": true}], "energy_above_that_mixture_meV_per_atom": 21}, "notes_on_the_results": {"notes": ["No lower state came from starting with parallel spins."]}, "run_times": {"relaxation_and_ground_state": ["The learned potential PET-MAD, first guess at the structure, which DFT may not use (10 atoms): 10 s on 4 vCPUs (AMD EPYC).", "r²SCAN single point, 5 runs (10 atoms): from 8 s (192 k-points, light settings) to 18 s (192 k-points, spin-polarised, light settings) on 4 vCPUs (AMD EPYC), summing to 72 s.", "r²SCAN relaxation (10 atoms, 196 k-points, 5 steps): 18 s on 4 vCPUs (AMD EPYC).", "r²SCAN relaxation (10 atoms, 486 k-points, 4 steps): 13 s on 16 vCPUs (AMD EPYC).", "r²SCAN single point with band energies (10 atoms, 256 k-points, bands at 126 k-points): 14 s on 16 vCPUs (AMD EPYC).", "r²SCAN single point with density of states (10 atoms, 147 k-points, 1,176-point k-mesh for the density of states): 18 s on 4 vCPUs (AMD EPYC).", "r²SCAN+SOC single point with density of states (10 atoms, 147 k-points, 1,176-point k-mesh for the density of states): 33 s on 16 vCPUs (AMD EPYC).", "Together these used 24 vCPU-minutes."]}}